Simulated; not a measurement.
{"formula": "Dy(OH)3", "space_group": "P6_3/m", "property": "band gap", "method": {"name": "HSE06, without phonons or spin–orbit coupling", "program": "our DFT code"}, "notes": ["Real 4f levels can lie within the gap, and absorb light below it.", "The remaining notes are on the crystal's structure and ground state.", "Dy is calculated as trivalent, with its 4f electrons held in the core, so their moment and levels are left out. Its PAW file is pslibrary's, regenerated with an added f projector that was set by agreement with VASP."], "caution": "The crystal's structure or ground state is in some doubt; see the notes after the results.", "values": {"band_gap_eV": 5.5, "gap_type": "direct", "valence_top_at": "Γ", "conduction_bottom_at": "Γ", "least_direct_gap_eV": 5.5}, "structure": {"cell": {"a": 6.253, "c": 3.527}, "sites": [["Dy", "2c", "1/3", "2/3", 0.25], ["O", "6h", 0.3955, 0.0837, 0.25], ["H", "6h", 0.2762, 0.1381, 0.25]], "relaxed_in": "r²SCAN", "starting_structure": "a measured one from the Crystallography Open Database"}, "ground_state": {"method": "r²SCAN", "program": "our DFT code", "energy_above_hull_meV_per_atom": 0, "band_gap_eV": 4.36, "magnetic_order_without_4f_moments": "none"}, "notes_on_the_results": {"notes": ["The remaining notes are on the crystal's structure and ground state.", "Learned potentials relaxed some other structures of this formula and put them higher, and DFT didn't calculate them, so one may still be lower."], "on_the_method": {"known_error": "In our tests on crystals other than halides to which it gave 4 to 6 eV, HSE06 missed 14 measured band gaps by 0.4 eV on average, nearly always too narrow, and 28 edges of absorption by as much, either way."}}, "run_times": {"this_property": ["Our DFT code, HSE06 single point with band energies (14 atoms, 54 k-points, bands at 1 k-point): 16 s on 16 vCPUs (AMD EPYC)."]}}